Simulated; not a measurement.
{"title": "SF₄ breaking the last Si–O back bond of (*O)SiF₃, on α-cristobalite SiO₂(101) with 4.9 single silanols per nm² (after 2 HF)", "sort": "cleavage of the last back bond", "process": "chemical etching, by neutral molecules or atoms in a vacuum, with no ions, light or solvent", "equation": "(*O)SiF₃ + SF₄(g) → *OSF₃ + SiF₄(g)", "notation": "A star marks an atom that is bound to the rest of the solid, a dot a dangling bond, and (g) one molecule or atom in the gas.", "surface": "α-cristobalite SiO₂(101) with 4.9 single silanols per nm². On the reacting Si atom, F took the place of OH. The surface had already been through (*O)₃SiF + HF(g) → (*O)₂SiF₂ + *OH. Then came (*O)₂SiF₂ + HF(g) → (*O)SiF₃ + *OH. Each earlier step gave the lowest such product that a search found, whatever its barrier.", "molecules": ["SF₄, sulfur tetrafluoride"], "series": [{"series": "A molecule breaks one of a surface atom's bonds (the proton's relay: none; the surface: α-cristobalite SiO₂(101) with 4.9 single silanols per nm²; the site: 1; the bond: to *O (a back bond); the atom's end groups: F₃; the atom's bonds to the solid: 1; the earlier steps: 2 × HF)", "what_changes": "the etchant", "here": "SF₄"}, {"series": "A molecule breaks one of a surface atom's bonds (the etchant: SF₄; the proton's relay: none; the atom's end groups: F₃; the atom's bonds to the solid: 1; the earlier steps: 2 × HF; the kind of bond: one to the solid)", "what_changes": "the surface and its site", "here": "α-cristobalite SiO₂(101) with 4.9 single silanols per nm²; site 1; (*O)SiF₃; bond to *O (a back bond)"}, {"series": "A molecule breaks one of a surface atom's bonds (the etchant: SF₄; the proton's relay: none; the surface: α-cristobalite SiO₂(101) with 4.9 single silanols per nm²; the site: 1; the atom's end groups at first: F; the kind of bond: one to the solid; the earlier steps' gas: HF)", "what_changes": "the number of earlier steps on that atom", "here": "2, (*O)SiF₃, bond to *O (a back bond)"}], "method": {"slab": "The slab was cut from the bulk crystal, with two sheets of tetrahedra. Its lowest layers are held at the bulk's places, and their cut bonds are capped with H. Its top was annealed with the learned potential PET-MAD-S 1.6, and r²SCAN+rVV10 then chose among several forms. For this record DFT relaxed all but the 40 held atoms of the slab's 115 (Si₃₂H₁₇O₆₃F₃), in a periodic cell of 12.86 by 12.86 Å at 99° (1.63 nm²) that is 25 Å high. The cell's sides and the held atoms' places were set beforehand, with our DFT code, another plane-wave PAW code.", "dft": "Plane-wave PAW DFT in VASP 6.6.1, with a cutoff of 500 eV, the Γ point alone, Gaussian smearing of 0.01 eV and a dipole correction. Each gas is one molecule in a box, at the same cutoff. The PAW datasets are VASP's F_GW_new, H_GW, O_GW_new, S_h and Si, whose projectors are applied in real space on slabs. Structures were converged on r²SCAN+rVV10's own forces, to 0.03 eV/Å unless a doubt says otherwise, by our optimiser, in which a learned potential only chooses the next point. Each energy is then a single point from a fresh start, with its total moment held at a whole number. Where a closed shell on a slab had orbitals that polarise easily, or a narrow gap, a start with opposed moments was tried too, and a triplet if that won, if the gap was narrow or, in r²SCAN+rVV10, if one atom had filled and empty levels close together. A molecule with a small gap was tried at other total moments. Other methods began from r²SCAN+rVV10's moments, and on a slab kept an open shell's total. The lowest state is given, and that search can miss a lower one. The values in HSE06-D3(BJ), rev-vdW-DF2 and RPBE are such single points on r²SCAN+rVV10's structures, and not those methods' own minima or saddles. RPBE has no dispersion term, so can put a state that dispersion binds, as it does a large adsorbed molecule, far too high. Short launches in RPBE start each run, seed its spins, and print the charges of r²SCAN+rVV10's orbitals, which they then hold still. Their energies and forces, of which VASP can warn, aren't used. HSE06's exact exchange is on VASP's coarser grid (PRECFOCK = Fast), which by an estimate puts about 1% of such cases off by 0.02 to 0.05 eV, or over 10% of a small value.", "search": "Paths were searched with the potential PET-MAD (PET-MAD-S 1.6, learned from r²SCAN without spin), with D3(BJ) added. From 2 choices of reacting atoms it relaxed 179 poses with the bonds half made, tried to climb from 26 of them to saddles, and drove the bonds from 16 other starts, and found 31 paths, repeats included. 4 of the lowest paths were then tried in DFT. The record gives one that runs downhill from the gas if there is one, and otherwise the lowest, preferring those without side reactions. Each saddle has a negative curvature in DFT, and was followed down on both sides. A lower path, or another reaction altogether, may exist. Any barrier between the gas and the path's start wasn't searched for in DFT. Beside those counts, a second search from 40 new starts, with another learned potential, offered DFT two further paths. The lowest product was also sought by a second search, from new starts.", "clusters": "A value “on a cluster” is the slab's in HSE06-D3(BJ), plus the named method's less HSE06-D3(BJ)'s on H7F7O2SSi3, which is cut from each structure around the reacting atoms, with H on its 6 cut bonds. A gas is its own cluster. Those runs are PySCF's, all-electron and scalar-relativistic (X2C), with density fitting and no counterpoise correction. The functionals are in x2c-TZVPPall with added diffuse functions, and the VV10 and rVV10 terms are evaluated on densities that were converged without them. Whatever the cluster leaves out, such as most of a molecule's binding by dispersion, stays the hybrid's. As a test of the cut, the change from r²SCAN+rVV10 to HSE06-D3(BJ) in the barrier differs by 0.04 eV between cluster and slab, or 5% of that value. In six steps of deposition, ωB97M-V's values on a cluster lay a mean 0.07 eV (6%) from its values on the whole slab in our DFT code, mostly binding more, and 0.19 eV (25%) for one adsorption.", "zero_point_terms": "They are harmonic, from the vibrations of 11 atoms at and around the reacting bonds, with all the others held. DFT's are from central differences of 0.03 Å, which soften the turning of an X–H, so that a free H₂'s or HF's reads up to about 200i cm⁻¹. "}, "known_errors": ["Where 17 saddles from the same search were set against experiments, mostly for small molecules on silicon and metals, r²SCAN+rVV10's energy from the gas was off by 0.38 eV on average (70% of their mean size), and too low in 16. Against seven measured activation energies of eliminations from silanes, halodisilanes and germanes in the gas, r²SCAN+rVV10 with zero-point terms was off by 0.18 eV on average (8%), and missed our mark on the changes between like reactions (0.28 eV off, or about 100% of their mean size). On those molecules ωB97M-V (7%) and CCSD(T) (5%) met our marks. The highest step of one atom's removal didn't predict the measured activation energies of eight whole etches of Si and SiO₂, and missed our mark. Three of those, all by halogens or their atoms, had a stage for which no path to a stable product was found, and the other five were off by 0.8 eV on average (about 80%). These checks, and any counts of repeated searches, are from calculations in our DFT code, another code. The quickest 26 of 28 steps that were searched afresh in both codes had the same sort of outcome, though in one a search found only a part of the path. Their r²SCAN+rVV10 barriers and other energies differed by a mean 0.018 eV (under 2%), and by at most 0.05 eV but for two reaction energies (0.13 and 0.28 eV), whose searches probably found different products. The other 2 weren't compared.", "In a random 44 steps with a whole barrier, a harder search from another seed moved that by a mean 0.04 eV (3%), and lowered no highest saddle by over 0.05 eV, but in two it found only a barrier 0.3 or 0.5 eV (5 or 48%) higher. Of eight with a partial or stray path, it lowered one by 1.05 eV (75% of those barriers' mean). Of 11 with no barrier, it gave a saddle in one. ", "Energies are electronic ones, extrapolated to no smearing, with no zero-point, thermal or entropy terms and no spin–orbit coupling. They hold for this slab and coverage, and the slab's size wasn't varied for this case.", "A surface that earlier steps prepared may not be in its lowest form. "], "reacting_bonds": {"mechanism_searched": "The reacting Si atom gains F, and the O atom from which it parts gains SF₃.", "site_and_mechanism": "directly", "bonds_to_form": ["Si81–F119", "O85–S116"], "bonds_to_break": ["F119–S116", "Si81–O85"]}, "outcome": "Three saddles were found on the path.", "values": [{"quantity": "barrier", "definition": "The energy of saddle 3 less that of the adsorbed complex. It's the path's largest rise from a minimum to a later saddle. The path itself starts 0.15 eV above the latter, and no barrier between those two was calculated. Each method takes its own largest such value, among the sound states that it calculated, so in rev-vdW-DF2 it's from the adsorbed complex to saddle 1.", "eV": {"r²SCAN+rVV10": 0.91, "HSE06-D3(BJ)": 1.19, "rev-vdW-DF2": 0.98, "RPBE": 1.85, "ωB97M-V on a cluster": 1.08}}, {"quantity": "saddle's energy from the gas", "definition": "The energy of saddle 3 less that of the reactants apart. It's negative where the saddle lies below the gas's level. Each method takes its own largest such value, among the sound states that it calculated, so in rev-vdW-DF2 it's from the reactants apart to saddle 1.", "eV": {"r²SCAN+rVV10": 0.36, "HSE06-D3(BJ)": 0.71, "rev-vdW-DF2": 0.5, "RPBE": 1.87, "ωB97M-V on a cluster": 0.59}}, {"quantity": "reverse barrier", "definition": "The energy of saddle 3 less that of the path's end. It's the largest such rise on the way back from the path's end. Each method takes its own largest such value, among the sound states that it calculated, so in rev-vdW-DF2 it's from the path's end to saddle 1.", "eV": {"r²SCAN+rVV10": 0.51, "HSE06-D3(BJ)": 0.74, "rev-vdW-DF2": 0.57, "RPBE": 1.5, "ωB97M-V on a cluster": 0.64}}, {"quantity": "adsorption energy", "definition": "The energy of the adsorbed complex less that of the reactants apart. It's negative where the gas binds, before it reacts. Only places near the reacting sites were searched.", "eV": {"r²SCAN+rVV10": -0.55, "HSE06-D3(BJ)": -0.48, "rev-vdW-DF2": -0.47, "RPBE": 0.02, "ωB97M-V on a cluster": -0.49}}, {"quantity": "reaction energy", "definition": "The energy of the products apart less that of the reactants apart. It's negative where the step releases energy. The surface after was relaxed from this path's end, and may not be in its lowest form.", "eV": {"r²SCAN+rVV10": 0.17, "HSE06-D3(BJ)": 0.2, "rev-vdW-DF2": 0.13, "RPBE": 0.12, "ωB97M-V on a cluster": 0.22}}, {"quantity": "reaction energy to the lowest product found", "definition": "The same equation's energy, to the lowest product of a separate search over sites and conformers, which a learned potential proposed and DFT relaxed. No path to that product was calculated. This case's series take this value. Its route or site: directly. In it O85 is bonded to S116 and Si61; S116 is bonded to O85, F118, F120 and F119.", "eV": {"r²SCAN+rVV10": -0.31, "HSE06-D3(BJ)": -0.23, "rev-vdW-DF2": -0.28, "RPBE": -0.16}, "agreement": "The slab's 3 methods with dispersion agree on the sign, and span 0.08 eV, or 26% of r²SCAN+rVV10's value. RPBE, without dispersion, has the same sign as r²SCAN+rVV10."}, {"quantity": "reaction energy before anything leaves", "definition": "The energy of the path's end less that of the reactants apart.", "eV": {"r²SCAN+rVV10": -0.15, "HSE06-D3(BJ)": -0.03, "rev-vdW-DF2": -0.06, "RPBE": 0.37, "ωB97M-V on a cluster": -0.05}}, {"quantity": "desorption energy of what leaves", "definition": "The energy of the products apart less that of the path's end. It includes the surface's relaxation afterwards, and no barrier to it was searched for. In r²SCAN+rVV10 its surface after the step lies 0.47 eV above the lowest product found, so a better way to the gas may need up to that much less.", "eV": {"r²SCAN+rVV10": 0.32, "HSE06-D3(BJ)": 0.23, "rev-vdW-DF2": 0.19, "RPBE": -0.25, "ωB97M-V on a cluster": 0.27}}], "notes": ["Where two minima follow each other on the path, the saddle between them wasn't located. They can differ in conformation or in bonding."], "states": {"about": "All of these are r²SCAN+rVV10's, unless a key names another method. An atom's number is its place in the cell, and a bonded neighbour is any atom within about 1.3 times the sum of the covalent radii, which at a saddle can be a mere contact. Energies count from the surface before the step, with any arriving gas far away. An imaginary wavenumber is from DFT's curvature along a direction that the optimiser's model gave, so its size is roughly a lower limit. A slab's gap and edges are those of the whole thin slab at its k-points, surface states and underside included, so they aren't the material's own. Where a molecule has no bound empty level, its LUMO is a state of its box. The dipole is the whole cell's, and is positive where its positive end is on top. Bader's charges are from VASP's smooth valence density, in basins that critic2 found, and in tests lay up to 0.23 e from those of our DFT code (about 6% of Si's, and 10% of H's). ", "in_order": [{"state": "the surface before the step", "is": "a minimum", "lengths_Å": {"Si81–O85": 1.59}, "bonded_neighbours_Å": {"Si81": "F111 1.57, F114 1.57, F112 1.57, O85 1.59", "O85": "Si81 1.59, Si61 1.62"}, "bader_charges_e": {"Si81": 3.28, "O85": -1.62}, "gap_eV": {"r²SCAN+rVV10": 6.63, "HSE06-D3(BJ)": 7.73}, "band_edges_from_the_vacuum_eV": {"r²SCAN+rVV10": {"highest_filled": -8.26, "lowest_empty": -1.62}, "HSE06-D3(BJ)": {"highest_filled": -9.2, "lowest_empty": -1.47}}, "dipole_e_Å": -0.17, "angles_deg": {"Si81–O85–Si61": 147}}, {"state": "the arriving gas", "is": "a molecule of SF₄", "lengths_Å": {"F119–S116": 1.67}, "bonded_neighbours_Å": {"S116": "F117 1.56, F118 1.56, F119 1.67, F120 1.67", "F119": "S116 1.67"}, "bader_charges_e": {"S116": 2.6, "F119": -0.65}, "homo_lumo_gap_eV": {"r²SCAN+rVV10": 5.7, "HSE06-D3(BJ)": 7.05}}, {"state": "the adsorbed complex", "is": "a minimum off the path, the lowest that was found with the gas whole, which may lie at another site", "energy_eV": -0.55, "lengths_Å": {"F119–S116": 1.65, "F120–H102": 1.75, "S116–O97": 2.78}, "bonded_neighbours_Å": {"O97": "H101 0.97, Si73 1.63", "H102": "O98 0.97", "S116": "F118 1.55, F117 1.56, F119 1.65, F120 1.76", "F119": "S116 1.65", "F120": "S116 1.76"}, "bader_charges_e": {"O97": -1.48, "H102": 0.68, "S116": 2.59, "F119": -0.65, "F120": -0.65, "sum over the atoms from the gas": -0.01}, "gap_eV": {"r²SCAN+rVV10": 5.52, "HSE06-D3(BJ)": 6.91}, "dipole_e_Å": -0.27}, {"state": "the path's start", "is": "a minimum", "energy_eV": -0.4, "lengths_Å": {"Si81–F119": 3.18, "O85–S116": 4.23, "F119–S116": 1.7, "Si81–O85": 1.59}}, {"state": "saddle 1", "is": "a saddle", "energy_eV": 0.33, "lengths_Å": {"Si81–F119": 2.31, "O85–S116": 3.33, "F119–S116": 1.82, "Si81–O85": 1.66}, "angles_deg": {"S116–F119–Si81": 105, "O85–Si81–F119": 80, "F119–S116–O85": 51, "Si81–O85–S116": 74}, "bonded_neighbours_Å": {"Si81": "F111 1.60, F112 1.63, F114 1.63, O85 1.66, O78 1.94", "O85": "Si61 1.59, Si81 1.66", "S116": "F118 1.54, F117 1.55, F120 1.63, F119 1.82", "F119": "S116 1.82"}, "bader_charges_e": {"Si81": 3.3, "O85": -1.62, "S116": 2.6, "F119": -0.67}, "gap_eV": {"r²SCAN+rVV10": 5.21, "HSE06-D3(BJ)": 6.64}, "dipole_e_Å": -0.47, "other_bonds_since_the_reactants": "O78–Si81 formed"}, {"state": "intermediate 1", "is": "a minimum", "energy_eV": 0.16, "lengths_Å": {"Si81–F119": 1.81, "O85–S116": 3.23, "F119–S116": 2.08, "Si81–O85": 1.71}, "other_bonds_since_the_reactants": "O78–Si81 formed"}, {"state": "saddle 2", "is": "a saddle", "energy_eV": 0.16, "lengths_Å": {"Si81–F119": 1.77, "O85–S116": 3.15, "F119–S116": 2.17, "Si81–O85": 1.72}, "angles_deg": {"S116–F119–Si81": 101, "O85–Si81–F119": 88, "F119–S116–O85": 50, "Si81–O85–S116": 71}, "bonded_neighbours_Å": {"Si81": "F111 1.62, F114 1.69, F112 1.71, F119 1.77, O85 1.72, O78 1.86", "O85": "Si61 1.58, Si81 1.72", "S116": "F118 1.53, F117 1.56, F120 1.57", "F119": "Si81 1.77"}, "bader_charges_e": {"Si81": 3.32, "O85": -1.61, "S116": 2.65, "F119": -0.77}, "gap_eV": {"r²SCAN+rVV10": 4.53, "HSE06-D3(BJ)": 5.87}, "dipole_e_Å": -0.13, "other_bonds_since_the_reactants": "O78–Si81 formed"}, {"state": "intermediate 2", "is": "a minimum", "energy_eV": 0.07, "lengths_Å": {"Si81–F119": 1.69, "O85–S116": 2.9, "F119–S116": 2.53, "Si81–O85": 1.73}, "other_bonds_since_the_reactants": "O78–Si81 and F112–S116 formed"}, {"state": "intermediate 3", "is": "a minimum", "energy_eV": 0.09, "lengths_Å": {"Si81–F119": 1.66, "O85–S116": 2.69, "F119–S116": 2.77, "Si81–O85": 1.77}, "other_bonds_since_the_reactants": "O78–Si81 and F112–S116 formed"}, {"state": "saddle 3", "is": "a saddle", "energy_eV": 0.36, "lengths_Å": {"Si81–F119": 1.63, "O85–S116": 2.04, "F119–S116": 2.82, "Si81–O85": 2.35}, "angles_deg": {"S116–F119–Si81": 84, "O85–Si81–F119": 79, "F119–S116–O85": 62, "Si81–O85–S116": 89}, "bonded_neighbours_Å": {"Si81": "F111 1.61, F119 1.63, F114 1.64, F112 1.65, O78 1.84", "O85": "Si61 1.63, S116 2.04", "S116": "F120 1.55, F117 1.55, F118 1.61, O85 2.04", "F119": "Si81 1.63"}, "bader_charges_e": {"Si81": 3.3, "O85": -1.39, "S116": 2.55, "F119": -0.84}, "gap_eV": {"r²SCAN+rVV10": 5.21, "HSE06-D3(BJ)": 6.56}, "dipole_e_Å": -0.43, "other_bonds_since_the_reactants": "O78–Si81 formed"}, {"state": "intermediate 4", "is": "a minimum", "energy_eV": 0.27, "lengths_Å": {"Si81–F119": 1.59, "O85–S116": 1.74, "F119–S116": 2.98, "Si81–O85": 3.17}, "other_bonds_since_the_reactants": "O78–Si81 formed"}, {"state": "the path's end", "is": "a minimum", "energy_eV": -0.15, "lengths_Å": {"Si81–F119": 1.57, "O85–S116": 1.65, "F119–S116": 3.29, "Si81–O85": 4.85}, "bonded_neighbours_Å": {"Si81": "F112 1.55, F111 1.56, F114 1.57, F119 1.57", "O85": "Si61 1.64, S116 1.65", "S116": "F117 1.57, F120 1.57, F118 1.74, O85 1.65", "F119": "Si81 1.57"}, "bader_charges_e": {"Si81": 3.29, "O85": -1.39, "S116": 2.53, "F119": -0.83}, "gap_eV": {"r²SCAN+rVV10": 5.38, "HSE06-D3(BJ)": 6.77}, "dipole_e_Å": -0.34}, {"state": "the surface after the step", "is": "a minimum", "lengths_Å": {"O85–S116": 1.68}, "bonded_neighbours_Å": {"O85": "Si61 1.63, S116 1.68", "S116": "F117 1.57, F120 1.58, F118 1.69, O85 1.68"}, "bader_charges_e": {"O85": -1.38, "S116": 2.52}, "gap_eV": {"r²SCAN+rVV10": 5.39, "HSE06-D3(BJ)": 6.75}, "band_edges_from_the_vacuum_eV": {"r²SCAN+rVV10": {"highest_filled": -8.35, "lowest_empty": -2.96}, "HSE06-D3(BJ)": {"highest_filled": -9.23, "lowest_empty": -2.48}}, "dipole_e_Å": -0.23}, {"state": "the leaving gas", "is": "a molecule of SiF₄", "lengths_Å": {"Si81–F119": 1.56}, "bonded_neighbours_Å": {"Si81": "F114 1.56, F112 1.56, F111 1.56, F119 1.56", "F119": "Si81 1.56"}, "bader_charges_e": {"Si81": 3.3, "F119": -0.82}, "homo_lumo_gap_eV": {"r²SCAN+rVV10": 10.5, "HSE06-D3(BJ)": 11.51}}]}, "structures": {"about": "Positions in Å of the reacting groups and the atoms that hold them, with the vacuum along +z. The minima and saddles are r²SCAN+rVV10's. The slab is periodic in its plane, so two bonded atoms may be printed a cell apart.", "the path's start": "Si61 7.40 14.25 11.84; O78 3.49 12.92 12.51; Si81 5.63 13.74 14.35; O85 6.29 13.75 12.91; F111 4.41 14.73 14.48; F112 6.66 14.23 15.44; F114 5.14 12.31 14.74; S116 9.22 12.81 15.82; F117 10.38 11.87 15.38; F118 8.60 11.95 16.97; F119 8.23 11.95 14.74; F120 10.27 13.47 16.94", "saddle 1": "Si61 7.17 14.31 11.92; O78 3.78 12.89 12.40; Si81 4.71 13.67 13.92; O85 5.99 13.81 12.86; F111 3.85 15.01 13.78; F112 5.59 14.07 15.23; F114 3.64 12.78 14.78; S116 7.14 12.02 15.43; F117 7.55 10.54 15.27; F118 6.10 11.84 16.56; F119 5.78 11.65 14.29; F120 8.31 12.23 16.54", "saddle 2": "Si61 7.17 14.29 11.94; O78 3.76 12.84 12.35; Si81 4.64 13.48 13.86; O85 6.03 13.75 12.90; F111 4.00 14.96 13.66; F112 5.48 13.89 15.29; F114 3.28 13.01 14.75; S116 6.84 12.10 15.46; F117 7.37 10.64 15.33; F118 5.75 11.73 16.48; F119 5.20 11.81 14.07; F120 7.86 12.55 16.57", "saddle 3": "Si61 7.39 14.14 11.92; O78 3.85 12.88 12.34; Si81 4.42 13.24 14.05; O85 6.55 13.36 13.07; F111 4.31 14.80 13.67; F112 5.24 13.57 15.44; F114 2.92 13.07 14.70; S116 7.37 12.70 14.82; F117 8.67 12.19 14.15; F118 7.92 12.32 16.29; F119 4.85 11.67 14.09; F120 7.81 14.17 15.02", "the path's end": "Si61 7.47 14.18 11.82; O78 3.47 13.11 12.53; Si81 3.22 12.98 16.46; O85 6.39 13.46 12.82; F111 3.70 14.22 15.64; F112 3.80 12.96 17.90; F114 1.66 13.06 16.55; S116 6.19 13.13 14.43; F117 7.63 12.53 14.56; F118 6.05 12.87 16.14; F119 3.54 11.65 15.69; F120 6.50 14.63 14.80"}, "run_times": ["search for the lowest product with the learned potential PET-MAD and D3(BJ), 3 runs (113 to 120 atoms): 474 to 752 s each on 16 vCPUs (AMD EPYC).", "relaxations with the learned potential PET-MAD and D3(BJ) (115 atoms): 637 s on 8 vCPUs (AMD EPYC).", "search for the step's paths with the learned potential PET-MAD and D3(BJ) (120 atoms): 2,697 s on 16 vCPUs (Intel Xeon).", "starts for a second search with the learned potential PET-MAD and D3(BJ) (120 atoms): 473 s on 8 vCPUs (AMD EPYC).", "searches for saddles and their ends with a learned potential, and not DFT (120 atoms): 286 s on one shared H100.", "single points on a second search's paths with the learned potential PET-MAD and D3(BJ) (120 atoms): 347 s on 4 vCPUs (AMD EPYC).", "first guesses at the step's saddles with the learned potential PET-MAD and D3(BJ) (120 atoms): 496 s on 16 vCPUs (AMD EPYC).", "relaxations with a learned potential, and not DFT (115 atoms): 23 s on one shared H100.", "checks of the proposed structures with the learned potential PET-MAD and D3(BJ) (120 atoms): 64 s on 8 vCPUs (Intel Xeon).", "single points of a molecule or a capped cluster in HSE06-D3(BJ), ωB97M-V, r²SCAN+rVV10, in a triple-zeta basis, in PySCF, 4 runs (5 to 15 atoms): 41 to 106 s each on 8 vCPUs (AMD EPYC, Intel Xeon).", "single points of a molecule or a capped cluster in HSE06-D3(BJ), ωB97M-V, r²SCAN+rVV10, in a triple-zeta basis, in PySCF, 5 runs (20 atoms): 175 to 215 s each on 16 vCPUs (AMD EPYC, Intel Xeon)."]}